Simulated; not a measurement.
{"formula": "La4RuSn", "space_group": "C2/c", "property": "magnetic ground state among collinear orders", "method": {"name": "r²SCAN", "program": "dft", "known_error": "On metals with no moment on V to Ni or in an f shell in our tests, it told rightly whether a magnet has a net moment or is an antiferromagnet in 4 of 7, gave moments to 7 of 18 that have no magnetic order, and made weak magnets' moments several times too large. Its competing phases and elements may have used any of our builds. Put on one zero, their energies agreed within 0.13 meV per atom in nine of ten, but about one magnetic run in fifty ended in another state."}, "notes": ["The moments are spins alone, and a site's is that within a sphere whose radius is about 0.4 of its atom's shortest bond.", "A label such as La1 counts that element's sites, in the structure's order.", "The values with spin–orbit coupling rest on a further run, with no atom moved and the spins started along c. All the others leave it out."], "caution": "Some of these results are doubtful; see the notes after them.", "values": {"magnetic_order": "ferromagnetic", "kind_of_order_is_decided_in_this_method": false, "net_moment_μB_per_formula_unit": 0.61, "magnetisation_T": 0.038, "site_moments_μB": {"La1": 0.09, "Ru": 0.06}, "spin_polarisation_at_fermi_level_percent": -19, "with_spin_orbit": {"net_spin_moment_μB_per_formula_unit": 0.59}, "without_it_on_the_same_k_points": {"net_spin_moment_μB_per_formula_unit": 0.59}, "list_of_orders": [{"order": "parallel spins", "energy_meV_per_magnetic_atom": 0}, {"order": "no moments", "energy_meV_per_magnetic_atom": 14.3}]}, "structure": {"cell": {"a": 9.12, "b": 14.634, "c": 6.417, "beta": 117.4}, "sites": [["La", "8f", 0.1126, 0.183, 0.0736], ["La", "8f", 0.2307, 0.4353, 0.3464], ["Ru", "4e", 0, 0.0074, 0.25], ["Sn", "4e", 0, 0.6227, 0.25]], "relaxed_in": "r²SCAN", "starting_structure": "a calculated one from the Alexandria database"}, "ground_state": {"method": "r²SCAN", "program": "dft", "energy_above_hull_meV_per_atom": 69}, "notes_on_the_results": {"notes": ["By their coarse meshes of k-points, the list's energies can be several meV off.", "The polarisation is averaged over about 0.1 eV, and is negative since it favours the minority spin.", "The magnetic order is undecided, since a rougher run with opposed spins, which are slight within the atomic spheres, ended near or below parallel spins and wasn't followed up. The values are for the lowest of the other states. DFT often gives a metal weak moments that the real one lacks, so this one's may not be real.", "No state is clearly lower than this one, of those found from seven collinear starts. The list's distances and energies, per magnetic atom, are from rougher runs with fewer k-points, on the structure relaxed from parallel spins. With the two compared states relaxed and with the full k-points, the best other state lies 10.9 meV per magnetic atom higher. One rougher run, whose opposed spins are slight within the atomic spheres, ended 1.4 meV per magnetic atom above parallel spins, and isn't counted among the other states. So parallel spins may lead by less or not at all. The atoms that count as magnetic here are half of the La and all of the Ru."]}}